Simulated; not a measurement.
{"formula": "Ba3Pd4Si4", "space_group": "Immm", "property": "orbital make-up of the electronic states", "method": {"name": "r²SCAN, with Löwdin's projections of the states", "program": "our DFT code", "known_error": "In our tests on 61 crystals, our DFT code and VASP agreed within 0.05 eV on a centre and 1 point on a share nine times in ten, but another choice of orbitals often changes a share by 10 to 60% of itself, and typically moves a centre by 0.1 eV, or by 0.3 for an early metal's d and 0.7 for a metal's p."}, "notes": ["Our DFT code projects the states on free atoms' orbitals, made orthogonal by Löwdin's method, and our own script averages over energy, so counts and shares are approximate.", "A shell's centre is the mean energy of the middle 80% of its filled states, over all its element's atoms, and its marks are the means around their 10% and 90% points. Its count includes its share of the bonds, so a formally empty shell has one too.", "Energies are from the Fermi level, and states are counted down to −12 eV, or −17 for Ba 5p and Si 3p. A shell may have gaps between its marks, so its centre is a mean and needn't be a level. Weight in a distant band can pull a mark far out, and the centre too.", "Densities of states are of both spins, and are converged to about 5%, except beside narrow peaks and in dips. Those at the Fermi level are averaged over about 0.1 eV, so beside a steep edge they take in its tail.", "The rest of the states lies in shells that aren't named, such as most elements' outer s, or in no orbital, as between the atoms. Most metals' empty p shells aren't projected on, so their neighbours' counts and shares take in part of that weight.", "The empty d shell of Ba is projected on for the shares, and not for the counts.", "The d shell of Ba is wide enough to take in part of the neighbours' states, so its weight at the Fermi level can be too high.", "These states are calculated without spin–orbit coupling, which would split Ba 5p."], "structure": {"cell": {"a": 4.379, "b": 4.651, "c": 24.684}, "sites": [["Ba", "2a", 0, 0, 0], ["Ba", "4j", 0.5, 0, 0.1456], ["Pd", "4i", 0, 0, 0.2479], ["Pd", "4j", 0.5, 0, 0.398], ["Si", "4i", 0, 0, 0.4525], ["Si", "4j", 0.5, 0, 0.2942]], "relaxed_in": "r²SCAN", "starting_structure": "a calculated one from the Alexandria database"}, "values": {"filled_shells": {"Ba 5p": {"electrons_per_atom": 6.0, "centre_eV": -13.37, "lower_mark_eV": -13.7, "upper_mark_eV": -12.2}, "Pd 4d": {"electrons_per_atom": 9.4, "centre_eV": -3.38, "lower_mark_eV": -4.8, "upper_mark_eV": -2.0}, "Si 3p": {"electrons_per_atom": 3.2, "centre_eV": -2.65, "lower_mark_eV": -5.9, "upper_mark_eV": -0.4}}, "states_at_the_fermi_level_per_eV_per_atom": 0.53, "mean_states_per_eV_per_atom_in_ranges_from_the_fermi_level": {"−1.5 to 0 eV": 0.53, "−0.3 to 0 eV": 0.5, "0 to 0.3 eV": 0.58, "0 to 1.5 eV": 0.49}, "shares_at_the_fermi_level_percent": {"Si 3p": 47, "Ba 5d": 24, "Pd 4d": 18, "the rest": 11}, "states_at_the_fermi_level_per_eV_per_atom_of_its_element": {"Ba 5d": 0.47, "Pd 4d": 0.26, "Si 3p": 0.69}}, "ground_state": {"method": "r²SCAN", "program": "our DFT code", "energy_above_hull_meV_per_atom": 107, "magnetic_order": "none"}, "notes_on_the_results": {"notes": ["Within 1.5 eV of the Fermi level the density of states, per eV and atom and averaged over about 0.1 eV, is highest (0.75) at −1.10 eV. Within 1.5 eV of the Fermi level it is lowest (0.35) at −0.40 eV."]}, "run_times": {"this_property": ["Our DFT code, r²SCAN single point with density of states, 2 runs (11 atoms, 8×8×8 k-mesh, 15×15×15 k-mesh for the density of states): 79 to 86 s each on 16 vCPUs (Intel Xeon).", "Of these, the runs added for the analysis of the shells (methods run: r²SCAN) used 21 vCPU-minutes.", "Of these, the runs added for the analysis of the Fermi level (methods run: r²SCAN) used 23 vCPU-minutes.", "A calculation may also rest on runs that weren't added for it."]}}